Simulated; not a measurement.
{"formula": "Zn2CoWO6", "space_group": "R3", "property": "effective masses", "method": {"name": "r²SCAN+U without spin–orbit coupling or phonons, as the bare bands' conductivity masses, averaged over each edge's carriers at 300 K", "program": "The DFT code and BoltzTraP2 26.3.1"}, "notes": ["A carrier's mass is the harmonic mean over directions.", "The distance to the next band is the least at one k-point, among the states within 0.1 eV of the edge.", "Spin–orbit coupling on its heavy atoms can change the masses markedly.", "The moments are held in their order, which a real crystal may have lost at 300 K. Another order, even of nearly the same energy, can halve or double a heavy mass.", "These masses can depend strongly on the U, and with the same U two codes differed by a quarter in one of our tests. Real carriers in such a crystal may hop as small polarons, which are left out.", "The remaining notes are on the crystal's structure and ground state.", "In our tests on oxides, the gap in r²SCAN with a U missed measured ones by 0.5 eV on average, and was about as often too wide as too narrow.", "r²SCAN+U can choose the wrong magnetic order, or give one to a crystal that really has none."], "caution": "Some of these results are doubtful; see the notes after them.", "structure": {"cell": {"a": 5.184, "c": 13.841}, "sites": [["Zn", "3a", 0, 0, 0], ["Zn", "3a", 0, 0, 0.4615], ["Co", "3a", 0, 0, 0.7103], ["W", "3a", 0, 0, 0.2124], ["O", "9b", 0.0147, 0.645, 0.9471], ["O", "9b", 0.0494, 0.3676, 0.7831]], "relaxed_in": "r²SCAN+U (U = 2.3 eV on Co and 3 eV on W)", "starting_structure": "a calculated one from the Materials Project"}, "values": {"electron_mass_mₑ": 1.8, "electron_masses_by_direction_mₑ": {"in the ab plane": 1.3, "along c": 20}, "electron_density_of_states_mass_mₑ": 5.0, "effective_density_of_conduction_states_at_300_K_per_cm3": 2.8e+20, "distance_to_the_next_conduction_band_of_its_spin_eV": 0.08, "hole_mass_mₑ": 3.8, "hole_masses_by_direction_mₑ": {"in the ab plane": 3.0, "along c": 7.7}, "hole_density_of_states_mass_mₑ": 7.0, "effective_density_of_valence_states_at_300_K_per_cm3": 4.6e+20, "distance_to_the_next_valence_band_of_its_spin_eV": 0.18}, "ground_state": {"method": "r²SCAN+U", "program": "dft", "energy_above_hull_meV_per_atom": 57, "magnetic_order": "antiferromagnetic"}, "notes_on_the_results": {"notes": ["The magnetic cell is twice as large as the crystal's primitive cell. That folds the bands, so the next band can be the same one, brought from another wavevector.", "The remaining notes are on the crystal's structure and ground state.", "The crystal's relaxation began in space group P1 with 10 atoms in the primitive cell, and ended within 0.03 Å of the higher symmetry of space group R3."], "on_the_method": {"known_error": "We have no test on magnets or on bands as narrow as its holes', whose masses depend strongly on the functional and the U, and whose real carriers often hop as small polarons."}}, "run_times": {"this_property": ["r²SCAN+U single point with band energies, 5 runs (20 atoms, 196 k-points, spin-polarised): from 30 s (bands at 46 k-points) to 1.9 min (bands at 320 k-points) on 16 vCPUs (AMD EPYC), summing to 5.9 min.", "BoltzTraP2, band interpolation and Boltzmann transport (20 atoms, 16 bands, 569 irreducible k-points): 10 s on 4 vCPUs (AMD EPYC).", "Together these used 95 vCPU-minutes."]}}